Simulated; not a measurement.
{"formula": "Nd2CuGe2O8", "space_group": "Cm", "property": "magnetic ground state among collinear orders", "method": {"name": "r²SCAN", "program": "our DFT code", "known_error": "On insulators without a U in our tests, it told rightly whether a magnet has a net moment or is an antiferromagnet in 124 of 135, missed measured ordered moments by 0.4 μB on average, and gave an order to 9 of 22 that really have none. Its competing phases and elements may have used one too. Put on one zero, their energies agreed within 0.13 meV per atom in nine of ten, but about one magnetic run in fifty ended in another state."}, "notes": ["The moments are spins alone, and a site's is that within a sphere whose radius is about 0.4 of its atom's shortest bond.", "A label such as O5 counts that element's sites, in the structure's order.", "Nd is calculated as trivalent, with its 4f electrons held in the core, so their moment and levels are left out. Its PAW file is pslibrary's, regenerated with an added f projector that was set by agreement with VASP."], "caution": "Some of these results are doubtful; see the notes after them.", "values": {"magnetic_order_without_4f_moments": "antiferromagnetic", "kind_of_order_is_decided_in_this_method": true, "net_moment_without_4f_moments_μB_per_formula_unit": 0.0, "site_moments_without_4f_moments_μB": {"Cu": [0.64, -0.64], "O5": [0.06, -0.06], "O6": [0.08, -0.08], "O8": [0.08, -0.08], "O9": [0.09, -0.09]}, "list_of_orders": [{"order": "the ground state's order (spins opposed in all of the Cu–Cu pairs at 5.08 Å, half at 5.17 Å and all at 6.35 Å)", "energy_meV_per_magnetic_atom": -3.7}, {"order": "spins opposed in half of the Cu–Cu pairs at 5.08 Å, 3/4 at 5.17 Å and all at 6.35 Å", "energy_meV_per_magnetic_atom": -3.7}, {"order": "spins opposed in none of the Cu–Cu pairs at 5.08 Å, all at 5.17 Å and all at 6.35 Å", "energy_meV_per_magnetic_atom": -3.7}, {"order": "spins opposed in none of the Cu–Cu pairs at 5.08 Å, none at 5.17 Å and all at 6.35 Å", "energy_meV_per_magnetic_atom": -3.6}, {"order": "parallel spins", "energy_meV_per_magnetic_atom": 0}]}, "structure": {"cell": {"a": 9.815, "b": 15.352, "c": 5.165, "beta": 120.6}, "sites": [["Nd", "4b", 0, 0.1204, 0], ["Nd", "4b", 0.0012, 0.3789, 0.4814], ["Cu", "4b", 0.2084, 0.2932, 0.1807], ["Ge", "2a", 0.2444, 0, 0.7808], ["Ge", "2a", 0.7373, 0, 0.1812], ["Ge", "4b", 0.2586, 0.2106, 0.7304], ["O", "2a", 0.0764, 0, 0.818], ["O", "2a", 0.4082, 0, 0.1457], ["O", "2a", 0.5792, 0, 0.8047], ["O", "2a", 0.9089, 0, 0.1524], ["O", "4b", 0.0963, 0.241, 0.3703], ["O", "4b", 0.2301, 0.4064, 0.3763], ["O", "4b", 0.2431, 0.0924, 0.5689], ["O", "4b", 0.2471, 0.1731, 0.0477], ["O", "4b", 0.253, 0.3257, 0.8816], ["O", "4b", 0.4384, 0.2319, 0.7444]], "relaxed_in": "r²SCAN", "starting_structure": "a calculated one from the Materials Project"}, "ground_state": {"method": "r²SCAN", "program": "our DFT code", "energy_above_hull_meV_per_atom": 0}, "notes_on_the_results": {"notes": ["By their coarse meshes of k-points, the list's energies can be several meV off.", "Spins are opposed in all of the Cu–Cu pairs at 5.08 Å and in half at 5.17 Å. The spins form alternating (110) layers, 3.1 to 4.3 Å apart.", "This is the lowest state found from 13 collinear starts. The list's distances and energies, per Cu, are from rougher runs with fewer k-points, on the structure relaxed from parallel spins. With the full k-points, and relaxed only where that promised a gain, this state lies 3.6 meV per Cu below parallel spins. Relaxing this order promised next to no gain, so its structure is the one to which the parallel start relaxed. The list leaves out further states, from −3.6 up.", "Without a U, the gap in r²SCAN of a compound with moments on an open d shell can be several times too narrow."]}}